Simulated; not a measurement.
{"formula": "SrYAgF6", "space_group": "P-31c", "property": "elastic stiffness", "method": {"name": "r²SCAN, from the stresses under strains of about 1% with the atoms relaxed, at 0 K", "program": "dft", "known_error": "In our tests of r²SCAN on semiconductors and insulators without moments, the bulk modulus was typically 6% from the measured one (167 crystals), and the shear modulus 4%, mostly too high (57)."}, "notes": ["The constants are the independent ones, in Voigt's notation, with x along a and y in the plane of a and b.", "The first three moduli are a polycrystal's, as Hill's means of Reuss's and Voigt's bounds, and they give the sound speeds and the Debye temperature. The hydrostatic bulk modulus is a single crystal's, in the limit of zero pressure. The minimum conductivity is Cahill's estimate of what vibrations alone would carry in the same solid fully disordered, at high temperature, and isn't the crystal's.", "An elastically stable crystal can still have unstable vibrations.", "The remaining notes are on the crystal's structure and ground state.", "r²SCAN puts Cu's and Ag's filled d levels too high, so such a compound's gap is typically 1 to 2 eV too narrow, and can close."], "caution": "Some of these results are doubtful; see the notes after them.", "values": {"bulk_modulus_GPa": 52.5, "shear_modulus_GPa": 14.2, "young_modulus_GPa": 39.2, "poisson_ratio": 0.38, "elastically_stable": true, "elastic_constants_GPa": {"C11": 77.7, "C12": 56.1, "C13": 47.5, "C33": 48.9, "C44": 27.9, "C15": 2.6}, "density_g_per_cm3": 4.17, "hydrostatic_bulk_modulus_GPa": 48.8, "bulk_modulus_bounds_GPa": [48.8, 56.3], "shear_modulus_bounds_GPa": [11.6, 16.9], "universal_anisotropy_index": 2.4, "bulk_over_shear_modulus": 3.69, "young_moduli_along_x_y_z_GPa": [28.0, 28.0, 15.2], "linear_compressibilities_along_x_y_z_per_TPa": [0.69, 0.69, 19.1], "longitudinal_sound_speed_km_per_s": 4.14, "transverse_sound_speed_km_per_s": 1.85, "mean_sound_speed_km_per_s": 2.08, "debye_temperature_K": 239, "minimum_lattice_thermal_conductivity_W_per_m_K": 0.64}, "structure": {"cell": {"a": 5.956, "c": 10.329}, "sites": [["Ag", "2c", "1/3", "2/3", 0.25], ["Sr", "2b", 0, 0, 0], ["Y", "2d", "2/3", "1/3", 0.25], ["F", "12i", 0.0369, 0.3537, 0.6333]], "relaxed_in": "r²SCAN", "starting_structure": "a calculated one from the Alexandria database"}, "ground_state": {"method": "r²SCAN", "program": "dft", "energy_above_hull_meV_per_atom": 129, "magnetic_order": "none"}, "notes_on_the_results": {"notes": ["The crystal is so anisotropic that its polycrystal's shear modulus, and what follows from that, is only a rough guide."]}, "run_times": {"this_property": ["r²SCAN relaxation in a fixed cell for the elastic constants, 5 runs (18 atoms, 75 k-points): from 8 s (1 step) to 18 s (5 steps) on 16 vCPUs (AMD EPYC), summing to 72 s."]}}